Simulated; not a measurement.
{"formula": "Ca2CrVO7", "space_group": "Cm", "property": "electric field gradients and quadrupole couplings", "method": {"name": "r²SCAN+U (U = 1 eV on Cr and 1 eV on V)", "program": "dft", "known_error": "In our tests on 74 crystals, none a known magnet or with a U, 83 quadrupole couplings lay typically 10% from the measured ones, but small ones can be far off, and in four salts with nearly degenerate d orbitals Fe's Mössbauer splittings were mostly 1.6 to 3 times too large."}, "notes": ["The gradients are for atoms at rest. Vzz is the tensor's principal value of largest size. A coupling is the size of eQVzz/h, for the isotope's tabulated quadrupole moment Q (Stone, IAEA, INDC(NDS)-0833, 2021). A site's number counts its element's sites in the structure's order.", "The gradients are those of the magnetic state, whose order, uneven filling of the orbitals or slight distortion can give a site a gradient or an asymmetry that the structure's symmetry forbids. Where it makes a site's atoms differ, the largest is given. An NQR line leaves out the hyperfine field of that order, which would split it.", "The remaining notes are on the crystal's structure and ground state.", "r²SCAN+U can choose the wrong magnetic order, or give one to a crystal that really has none."], "caution": "Some of these results are doubtful; see the notes after them.", "values": {"sites": {"Ca": {"Vzz_1e21_V_per_m2": 2.52, "asymmetry": 0.85, "isotope": "43Ca", "quadrupole_coupling_size_MHz": 2.49, "highest_NQR_line_MHz": 0.492}, "Cr": {"Vzz_1e21_V_per_m2": 7.85, "asymmetry": 0.58, "isotope": "53Cr", "quadrupole_coupling_size_MHz": 28.5, "highest_NQR_line_MHz": 15.0}, "V": {"Vzz_1e21_V_per_m2": 3.68, "asymmetry": 0.21, "Vzz_axis": "towards a neighbouring O", "isotope": "51V", "quadrupole_coupling_size_MHz": 4.63, "highest_NQR_line_MHz": 0.988}, "O1": {"Vzz_1e21_V_per_m2": -4.38, "asymmetry": 0.5, "isotope": "17O", "quadrupole_coupling_size_MHz": 2.71, "highest_NQR_line_MHz": 0.779}, "O2": {"Vzz_1e21_V_per_m2": 6.12, "asymmetry": 0.26, "isotope": "17O", "quadrupole_coupling_size_MHz": 3.79, "highest_NQR_line_MHz": 1.12}, "O3": {"Vzz_1e21_V_per_m2": 2.11, "asymmetry": 0.56, "isotope": "17O", "quadrupole_coupling_size_MHz": 1.31, "highest_NQR_line_MHz": 0.372}, "O4": {"Vzz_1e21_V_per_m2": -2.03, "asymmetry": 0.84, "isotope": "17O", "quadrupole_coupling_size_MHz": 1.26, "highest_NQR_line_MHz": 0.342}, "O5": {"Vzz_1e21_V_per_m2": 4.32, "asymmetry": 0.83, "isotope": "17O", "quadrupole_coupling_size_MHz": 2.67, "highest_NQR_line_MHz": 0.726}}}, "structure": {"cell": {"a": 7.193, "b": 9.232, "c": 4.946, "beta": 101.7}, "sites": [["Ca", "4b", 0, 0.1969, 0], ["Cr", "2a", 0.2704, 0, 0.5884], ["V", "2a", 0.7221, 0, 0.4153], ["O", "2a", 0.1197, 0, 0.2867], ["O", "2a", 0.4969, 0, 0.5042], ["O", "2a", 0.8853, 0, 0.7145], ["O", "4b", 0.2418, 0.3495, 0.226], ["O", "4b", 0.2611, 0.1479, 0.7846]], "relaxed_in": "r²SCAN+U (U = 1 eV on Cr and 1 eV on V)", "starting_structure": "a calculated one from the Open Quantum Materials Database"}, "ground_state": {"method": "r²SCAN+U", "program": "dft", "energy_above_hull_meV_per_atom": 53, "magnetic_order": "ferromagnetic", "kind_of_order_is_decided_in_this_method": false}, "notes_on_the_results": {"notes": ["By Löwdin's projections, V's d orbitals hold 3.24 electrons, and dxy + dx²−y² − (dxz + dyz)/2 − dz² is +0.14, with z along the axis of Vzz. These counts move charge from anions to cations, so they compare only between sites with like neighbours, and to about 0.03 electron. A positive imbalance makes Vzz more positive, but uneven p orbitals, which aren't counted, often outweigh it.", "Where the asymmetry is near 1, Vzz's sign and axis say little.", "The remaining notes are on the crystal's structure and ground state.", "The magnetic order is undecided, since the lowest states are too close to rank with confidence.", "The gap depends on the order: in r²SCAN+U and on the same k-points, another state, with opposed spins and no net moment, has a gap that is 0.23 eV wider.", "The electrons with a U may settle in several states, and this is the lowest that a search found in this cell.", "In our tests on oxides of tetravalent or pentavalent Cr, so narrow a gap in r²SCAN with a U was typically a quarter of HSE06's. So it may be several times too narrow, though the only one that we could set against measurement was too wide."]}, "run_times": {"this_property": ["r²SCAN+U single point with electric field gradients (11 atoms, 256 k-points, spin-polarised): 33 s on 16 vCPUs (AMD EPYC).", "r²SCAN+U single point (11 atoms, 256 k-points, spin-polarised): 32 s on 16 vCPUs (AMD EPYC).", "Together these used 17 vCPU-minutes."]}}